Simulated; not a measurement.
{"formula": "K3ZnH5", "space_group": "I4/mcm", "property": "dielectric response", "method": {"name": "r²SCAN perturbation theory, at 0 K", "program": "dft", "known_error": "In our tests against measurements, in r²SCAN, electronic permittivities of main-group and closed-shell compounds were typically 4% too high (65 crystals), and static ones under 20 were 4% off (85, mostly measured at room temperature)."}, "notes": ["The indices and the reflectance, at normal incidence, hold well below the gap and above the vibrations, and the polarisability is by Clausius and Mossotti's relation. A single permittivity is a mean over directions, and the single index and the reflectance follow from the mean electronic permittivity. The principal indices are listed lowest first, and the birefringence is their spread.", "Tensors have x along a and y in the plane of a and b, and a Born tensor is that of the atom at its site's listed position, with a row for each direction of the field. An element's sites are numbered in the structure's order.", "The listed frequencies are harmonic, at Γ and transverse, with each degenerate set given once. Stability away from Γ wasn't calculated.", "The remaining notes are on the crystal's structure and ground state.", "The gap in r²SCAN is typically 20 to 30% too narrow, by our tests."], "values": {"static_permittivity": 7.79, "electronic_permittivity": 2.83, "ionic_permittivity": 4.96, "refractive_index": 1.68, "principal_refractive_indices": [1.677, 1.677, 1.695], "birefringence": 0.018, "reflectance_below_the_gap": 0.065, "electronic_polarisability_Å3_per_formula_unit": 14.0, "static_permittivity_tensor": [[8.03, 0, 0], [0, 8.03, 0], [0, 0, 7.3]], "electronic_permittivity_tensor": [[2.81, 0, 0], [0, 2.81, 0], [0, 0, 2.87]], "born_charges_e": [{"site": "K1", "mean": 1.07, "tensor": [[1.14, 0, 0], [0, 1.14, 0], [0, 0, 0.91]]}, {"site": "K2", "mean": 1.02, "tensor": [[0.96, 0.09, 0], [0.09, 0.96, 0], [0, 0, 1.13]]}, {"site": "Zn", "mean": 0.8, "tensor": [[0.76, 0, 0], [0, 0.76, 0], [0, 0, 0.87]]}, {"site": "H1", "mean": -0.98, "tensor": [[-0.97, 0.07, 0], [-0.07, -0.97, 0], [0, 0, -1.0]]}, {"site": "H2", "mean": -0.73, "tensor": [[-0.72, -0.15, -0.15], [-0.15, -0.72, -0.15], [-0.15, -0.15, -0.76]]}], "infrared_active_frequencies_cm-1": [76, 112, 116, 137, 144, 273, 575, 603, 637, 670, 710, 1499, 1512], "permittivity_that_each_adds": [1.18, 0.57, 0.28, 0.38, 0.41, 0.01, 0.73, 1.24, 0.01, 0.01, 0.0, 0.09, 0.05], "other_optical_frequencies_cm-1": [48, 82, 97, 102, 102, 104, 112, 128, 151, 157, 291, 320, 339, 626, 673, 674, 703, 708, 757, 758, 1498, 1519, 1574, 1579], "highest_polar_longitudinal_frequency_cm-1": 1558}, "structure": {"cell": {"a": 7.462, "c": 11.124}, "sites": [["K", "4a", 0, 0, 0.25], ["K", "8h", 0.179, 0.679, 0], ["Zn", "4b", 0, 0.5, 0.25], ["H", "4c", 0, 0, 0], ["H", "16l", 0.125, 0.625, 0.3379]], "relaxed_in": "r²SCAN", "starting_structure": "a measured one, of the deuterated compound, from the Crystallography Open Database"}, "ground_state": {"method": "r²SCAN", "program": "dft", "energy_above_hull_meV_per_atom": 0, "magnetic_order": "none"}, "notes_on_the_results": {"notes": ["Of the 4.96 that the ions add to the mean permittivity, 1.24 comes from the vibration at 603 cm⁻¹ (kinetic energy 97% H), 1.18 from that at 76 cm⁻¹ (88% K and 11% Zn) and 0.73 from that at 575 cm⁻¹ (97% H). The polar vibrations' mean frequency, weighted by what each adds and taken over inverse squares, is 125 cm⁻¹.", "The lowest optical vibration's kinetic energy is 79% K and 19% Zn, and the highest one's 100% H.", "The structure's symmetry forbids piezoelectricity."]}, "run_times": {"this_property": ["r²SCAN DFPT Γ-point phonons, permittivity and Born charges with their ground state (18 atoms, 3×3×3 k-mesh, further k-points of its own for the field's response): 18 s on 16 vCPUs (AMD EPYC)."]}}